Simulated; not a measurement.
{"formula": "C13H15N3O5", "space_group": "P-1", "property": "Bader charges", "method": {"name": "r²SCAN+rVV10, with Bader's analysis of the density", "program": "our DFT code", "known_error": "In our tests on over 100 crystals, our DFT code's and VASP's mean charges of an element differed by 0.01 e in the median, and by about 0.3 e at most, in perchlorates, where our DFT code's match a calculation with all the electrons."}, "notes": ["Sites are numbered by element in the order of the structure's list, and are given only where an element's atoms differ by 0.05 e or more.", "A Bader charge is not an oxidation state: in a salt it's usually smaller, and in an alloy it also counts how the atoms share the space.", "Our own script averages the atoms' charges, and gives any maximum of the density on a bond between two like atoms of a non-metal or metalloid to those atoms.", "The remaining notes are on the crystal's structure and ground state.", "In a crystal of molecules, the gap in r²SCAN+rVV10 was typically 35 to 45% narrower than by G₀W₀ in our tests."], "structure": {"cell": {"a": 6.602, "b": 7.004, "c": 14.701, "alpha": 96.13, "beta": 97.74, "gamma": 105.36}, "sites": [["C", "2i", 0.1243, 0.1029, 0.1391], ["C", "2i", 0.1874, 0.0401, 0.3013], ["C", "2i", 0.1922, 0.1793, 0.2399], ["C", "2i", 0.2033, 0.4908, 0.7279], ["C", "2i", 0.2055, 0.5988, 0.6553], ["C", "2i", 0.2531, 0.3816, 0.2768], ["C", "2i", 0.265, 0.5898, 0.8207], ["C", "2i", 0.2678, 0.8088, 0.6701], ["C", "2i", 0.2744, 0.9278, 0.5953], ["C", "2i", 0.2871, 0.2867, 0.428], ["C", "2i", 0.3005, 0.4357, 0.3724], ["C", "2i", 0.3256, 0.8001, 0.8371], ["C", "2i", 0.3265, 0.9071, 0.7633], ["H", "2i", 0.0872, 0.176, 0.0106], ["H", "2i", 0.1451, 0.8817, 0.2745], ["H", "2i", 0.1559, 0.329, 0.7146], ["H", "2i", 0.1558, 0.5214, 0.5846], ["H", "2i", 0.2048, 0.3833, 0.0967], ["H", "2i", 0.1998, 0.3334, 0.8785], ["H", "2i", 0.1919, 0.7418, 0.0958], ["H", "2i", 0.2245, 0.9361, 0.4638], ["H", "2i", 0.2599, 0.4961, 0.2322], ["H", "2i", 0.2868, 0.5521, 0.9581], ["H", "2i", 0.3196, 0.3191, 0.503], ["H", "2i", 0.3448, 0.5912, 0.4037], ["H", "2i", 0.3707, 0.8797, 0.9076], ["H", "2i", 0.3771, 0.1518, 0.7164], ["H", "2i", 0.4203, 0.7322, 0.1256], ["O", "2i", 0.0446, 0.9184, 0.1128], ["O", "2i", 0.2151, 0.8322, 0.5101], ["O", "2i", 0.2856, 0.6573, 0.0862], ["O", "2i", 0.3347, 0.1155, 0.6113], ["O", "2i", 0.3829, 0.1089, 0.7807], ["N", "2i", 0.1478, 0.2318, 0.0788], ["N", "2i", 0.2335, 0.0918, 0.393], ["N", "2i", 0.2685, 0.4828, 0.892]], "relaxed_in": "r²SCAN+rVV10", "starting_structure": "a measured one from the Crystallography Open Database"}, "values": {"mean_charges_e": {"C": 0.4, "H": 0.34, "O": -1.25, "N": -1.33}, "charges_of_unlike_sites_e": {"C1": 1.54, "C2": 0.58, "C3": 0.0, "C4": -0.03, "C5": -0.03, "C6": -0.02, "C7": 0.51, "C8": 0.0, "C9": 1.58, "C10": 0.52, "C11": 0.0, "C12": 0.0, "C13": 0.54, "H1": 0.5, "H2": 0.09, "H3": 0.05, "H4": 0.08, "H5": 0.51, "H6": 0.46, "H7": 0.62, "H8": 0.64, "H9": 0.08, "H10": 0.48, "H11": 0.12, "H12": 0.11, "H13": 0.05, "H14": 0.65, "H15": 0.63}, "mean_basin_volumes_Å3": {"C": 9.0, "H": 4.2, "O": 17.4, "N": 16.5}}, "ground_state": {"method": "r²SCAN+rVV10", "program": "our DFT code", "energy_above_hull_meV_per_atom": 153, "magnetic_order": "none"}, "run_times": {"this_property": ["Our DFT code, r²SCAN+rVV10 single point with Bader charges (72 atoms, 72 k-points): 63 s on 16 vCPUs (Intel Xeon)."]}}